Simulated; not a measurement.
{"formula": "K3BP2", "space_group": "C2/c", "property": "refractive index and optical absorption", "method": {"name": "r²SCAN+rVV10 by independent particles, moved to HSE06's gap, without excitons, local fields, phonons or spin–orbit coupling", "program": "dft", "known_error": "In our tests on 54 crystals with direct gaps over 1.2 eV, it missed the refractive index measured below the gap by 3% on average, while Abbe numbers were about a quarter too high, and absorption near the edge was often only half the measured."}, "notes": ["Local fields, which are strong in a molecule or a molecular ion, would lower the index most along its bonds, and can halve the birefringence.", "The onsets share the error of HSE06's gap. In our tests on 150 semiconductors to which it gave 1 to 4 eV, HSE06 missed the measured gap by 0.3 eV on average, and was up to about 1 eV too narrow in ionic ones.", "Coordinates of k are in the reciprocal axes of the conventional cell.", "The remaining notes are on the crystal's structure and ground state.", "The gap in r²SCAN+rVV10 is typically 20 to 30% too narrow, by our tests."], "values": {"refractive_index_at_long_wavelengths": 2.15, "electronic_permittivity": 4.62, "refractive_index_at_589_nm": 2.38, "refractive_index_at_589_nm_by_polarisation": {"along b": 2.01, "at 50° from c": 2.01, "at 29° from a": 2.98}, "birefringence_at_long_wavelengths": 0.637, "birefringence_at_589_nm": 0.964, "abbe_number": null, "onset_of_direct_absorption_at_1_per_μm_eV": 2.85, "onset_above_band_gap_eV": 0.43, "onset_of_direct_absorption_at_10_per_μm_eV": 2.96, "direct_absorption_at_589_nm_per_μm": 0, "efficiency_of_an_ideal_solar_cell_0.5_μm_thick_by_direct_absorption_percent": 5.8}, "structure": {"cell": {"a": 9.245, "b": 8.787, "c": 8.996, "beta": 111.52}, "sites": [["K", "4e", 0, 0.152, 0.25], ["K", "8f", 0.2049, 0.4492, 0.9829], ["B", "4e", 0, 0.7826, 0.25], ["P", "8f", 0.1279, 0.2217, 0.6443]], "relaxed_in": "r²SCAN+rVV10", "starting_structure": "a measured one from the Crystallography Open Database"}, "ground_state": {"method": "r²SCAN+rVV10", "program": "dft", "energy_above_hull_meV_per_atom": 0, "magnetic_order": "none"}, "notes_on_the_results": {"notes": ["Every transition is moved up by 0.45 eV, which makes the least direct gap 2.59 eV, as in HSE06. The band gap in HSE06 is 2.41 eV, and without phonons nothing is absorbed between the two.", "The transition across r²SCAN+rVV10's least direct gap, at a point near k = (0.58, 0, −0.48), is forbidden or nearly so: its Kane energy 2|p|²/m is under 0.01 eV. The first transition at that point whose mean Kane energy is 1 eV or more lies 0.40 eV higher.", "Some polarisation reaches 1 per μm at 2.82 eV, and at 3.21 eV all of them do, a spread of 0.39 eV. The first polarisation lies at 33° from c and the last along b, 90° apart.", "Up to 10 eV, the mean ε₂, smoothed, has peaks of 6.7 at 4.1 eV, 4.3 at 5.3 eV and 4.9 at 7.5 eV.", "The mean index rises by 0.2655 from 656 to 486 nm, for an Abbe number of 5.2, which doesn't count, since the crystal absorbs at or near those wavelengths.", "Sunlight (AM1.5G) offers 7.3 mA/cm² above the band gap of 2.41 eV, of which a film 500 nm thick on a mirror, with no reflection at its front, absorbs 3.0 by direct transitions. With only the radiative loss of a perfect absorber with that gap, a film's efficiency would be 5.8%."]}, "run_times": {"this_property": ["HSE06 single point with band energies (12 atoms, 45 k-points, bands at 7 k-points): 21 s on 16 vCPUs (AMD EPYC).", "r²SCAN+rVV10 single point with independent-particle optics, 2 runs (12 atoms, 48 k-points): 25 s (1 k-point for the optics, 23 empty bands) and 4.7 min (61 empty bands) on 4 vCPUs (AMD EPYC).", "Together these used 26 vCPU-minutes."]}}